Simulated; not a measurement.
{"formula": "Li3RhH4", "space_group": "Cmcm", "property": "refractive index and optical absorption", "method": {"name": "r²SCAN by independent particles, moved to HSE06's gap, without excitons, local fields, phonons or spin–orbit coupling", "program": "dft", "known_error": "In our tests on 54 crystals with direct gaps over 1.2 eV, it missed the refractive index measured below the gap by 3% on average, while Abbe numbers were about a quarter too high, and absorption near the edge was often only half the measured."}, "notes": ["The onsets share the error of HSE06's gap. In our tests on 13 compounds of Ru, Rh or Os without moments, to which it gave under 2.3 eV, HSE06's gap was always wider than the measured one, by 0.35 eV on average.", "Coordinates of k are in the reciprocal axes of the conventional cell."], "structure": {"cell": {"a": 3.743, "b": 8.901, "c": 8.793}, "sites": [["Li", "4c", 0, 0.0099, 0.25], ["Li", "8f", 0, 0.3373, 0.0699], ["Rh", "4c", 0, 0.7015, 0.25], ["H", "8f", 0, 0.1691, 0.6132], ["H", "8f", 0, 0.4362, 0.6232]], "relaxed_in": "r²SCAN", "starting_structure": "a calculated one from the Materials Project"}, "values": {"refractive_index_at_long_wavelengths": 3.02, "electronic_permittivity": 10.4, "refractive_index_at_589_nm": 1.74, "refractive_index_at_589_nm_by_polarisation": {"along a": 0.73, "along b": 2.22, "along c": 2.28}, "birefringence_at_long_wavelengths": 2.459, "birefringence_at_589_nm": 1.548, "abbe_number": null, "onset_of_direct_absorption_at_1_per_μm_eV": 1.15, "onset_above_band_gap_eV": 0.13, "onset_of_direct_absorption_at_10_per_μm_eV": 1.23, "direct_absorption_at_589_nm_per_μm": 28, "efficiency_of_an_ideal_solar_cell_0.5_μm_thick_by_direct_absorption_percent": 28.4}, "ground_state": {"method": "r²SCAN", "program": "dft", "energy_above_hull_meV_per_atom": 0, "magnetic_order": "none"}, "notes_on_the_results": {"notes": ["Every transition is moved up by 0.50 eV, which makes the least direct gap 1.15 eV, as in HSE06. The band gap in HSE06 is 1.02 eV, and without phonons nothing is absorbed between the two.", "The transition across r²SCAN's least direct gap, at a point near k = (0.56, 0, 0), is allowed: its Kane energy 2|p|²/m is 2.41 eV, as a mean over polarisations (7.2 along a, 0.00 along b and 0.00 along c).", "Some polarisation reaches 1 per μm at 1.15 eV, and at 1.27 eV all of them do, a spread of 0.12 eV. By axis, it is first reached at 1.15 eV along a, 1.27 eV along b and 1.23 eV along c.", "Up to 8 eV, the mean ε₂, smoothed, has peaks of 30 at 1.4 eV, 1.7 at 3.3 eV and 4.8 at 6.9 eV.", "Light of 589 nm lies above the direct gap, so the index there is the real part of a complex one, which we haven't tested and which can change fast with the wavelength. The mean index doesn't rise from 656 nm to 486, where it is 1.87 and 1.70, so it has no Abbe number.", "The mean indices, the absorption, its onsets and the efficiency are from n and k averaged over the three principal polarisations, whose permittivities are the eigenvalues of the complex tensor. The electronic permittivity is the mean of those eigenvalues in the static limit, and so needn't be the mean index squared. At 589 nm the three polarisations have indices of 0.73, 2.22 and 2.28, and coefficients 4πk/λ of 85, 0.44 and 0.37 per μm. Where the polarisations differ much, a real film or powder can be far from their mean, depending on its grains' size and orientation. For the first polarisation, ε₁ is negative, and a flat face would reflect 84% of the light, so the coefficient says how fast light dies away inside the crystal, and not how much of a beam is absorbed. Strong transitions at lower photon energies push at least one polarisation's ε₁ near or below zero there. Local fields and those transitions' lifetimes would move and weaken that resonance, so the values at this wavelength are only rough.", "Sunlight (AM1.5G) offers 47.0 mA/cm² above the band gap of 1.02 eV, of which a film 500 nm thick on a mirror, with no reflection at its front, absorbs 42.3 by direct transitions. With only the radiative loss of a perfect absorber with that gap, a film's efficiency would be 28.4%.", "The remaining notes are on the crystal's structure and ground state.", "At its size, the gap in r²SCAN is typically 20 to 40% too narrow, by our tests, and can be under half the real one."]}, "run_times": {"this_property": ["HSE06 single point with band energies (16 atoms, 108 k-points, bands at 4 k-points): 20 s on 16 vCPUs (AMD EPYC).", "HSE06 single point (16 atoms, 108 k-points): 33 s on 16 vCPUs (AMD EPYC).", "r²SCAN single point with independent-particle optics, 2 runs (16 atoms, 240 k-points): 13 s (1 k-point for the optics, 30 empty bands) and 7.5 min (48 empty bands) on 4 vCPUs (AMD EPYC).", "Together these used 45 vCPU-minutes."]}}